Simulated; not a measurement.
{"material": "amorphous SiO₂/largely crystalline HfO₂ with an oxide layer of 50% Li and 50% Lu", "family": "dipole layers between amorphous silica and largely crystalline hafnia", "design": {"dopant": "Li", "codopant": "Lu", "share": 50}, "added_cations_1e14_per_cm2": {"Li": 3.63, "Lu": 3.63}, "method": "Learned potentials made this structure. NEP89 quenched the two films, and PET-MAD relaxed them, and then, with every mass set to 25 u, melted the middle of the stack at 5000 K, held it at 3200 K for 4.5 ps, cooled it to 1400 K in 9 ps and then to 100 K, and relaxed it. r²SCAN at 500 eV (PAW, Γ point, dipole correction) then relaxed it for up to 12 steps, towards 0.12 eV/Å. Atoms tagged 0 stayed where the potentials put them, and those tagged 2 moved as one body. The undoped stacks' and crystalline oxides' values were calculated beforehand in the DFT code, with the same PAW files. A threshold shift is the vacuum step of a blank, which is the same stack with a layer of HfO₂, less this stack's.", "check_against_measurements": "This method missed its check: for six elements, differences between mean shifts were 0.32 V off, where 0.25 was allowed and predicting no change gives 0.44. That supports a large change's direction, and not its size. The other quantities are unchecked. No measured shift was compared for Li. No measured shift was compared for Lu.", "limits": "There is no silicon channel, gate metal or fixed charge, and the layer was put at the interface by hand. The potentials have no explicit long-range electrostatics. PET-MAD's energies favour large dipoles more than r²SCAN's do, so it probably exaggerates differences between layers. The slab's free faces can set its gap. The melt's height is fixed by an assumed volume for each oxide, which the added thickness mostly repeats.", "note": "This is one small glass. Its step scatters from glass to glass by 0.6 to 1.2 V, depending on the layer, so only the mean of many is a prediction. A state's shares are as the DFT code divides it among the atoms, and another division would give other shares.", "zero_of_the_shifts": "The blank only adds HfO₂ to HfO₂, which should shift nothing, yet its vacuum step lies 0.26 ± 0.05 V from that of the stack with no layer, for an unknown cause. So the zero of these shifts is unsure by about that much, and those from the blank were mostly more negative than the measured ones.", "threshold_shift_of_all_cells_V": {"mean": -0.632, "standard_error": 0.084, "cells": 128, "mean_from_the_stack_with_no_layer": -0.367}, "r2SCAN": {"vacuum_step_hafnia_less_silica_eV": -1.631, "slab_gap_eV": 3.932, "highest_filled_state_shares": {"Si": 0.01, "O": 0.92, "Hf": 0.04, "Lu": 0.02, "Li": 0.0}, "lowest_empty_state_shares": {"Si": 0.0, "O": 0.4, "Hf": 0.6, "Lu": 0.0, "Li": 0.0}, "threshold_shift_V": -0.153, "largest_force_left_eV_per_angstrom": 0.284, "dopants": {"Li": {"effective_coordination_number": 2.83, "oxygen_bond_angstrom": 1.982, "share_of_its_oxygens_on_Si": 0.5, "share_of_its_oxygens_on_Hf": 0.58}, "Lu": {"effective_coordination_number": 5.46, "oxygen_bond_angstrom": 2.224, "share_of_its_oxygens_on_Si": 0.24, "share_of_its_oxygens_on_Hf": 0.81}}, "Si_O_Si_bridges": 42, "oxygens_on_one_Si": 12, "O_O_bonds": 0}, "structure_from_the_learned_potentials": {"cell_angstrom": [10.5, 10.5, 29.0], "elements": "Si Si Si O O Si O Si O O O O O Si O Si O Si O O O Si O O Si O O O O O Si Si Si O Si Si O Si O O O O Si O Si O O O O O Si Si O O O Si Si O O O Si O O Si O O O O O O O O O O Hf O Hf Hf Hf O O Hf O O O O O O Hf Hf O Hf Hf O O Hf Hf O O Hf Hf Hf O O O Hf O Hf O Hf Hf O O O O O Hf O O Hf O O O O O O O O O O Hf O O O O O Hf O O Hf O O O Hf Lu O O Lu Li O Lu O Li O Li Lu O O O Li", "tags": "0111111110000101010111011111001000110011111001111100000000010000100101112111222211211221122121221212212121112212111211221111212112112221212222211111111111111111", "positions_angstrom": [[6.223, 4.49, 6.857], [7.485, 4.086, 9.632], [7.391, 2.163, 11.731], [6.105, 1.52, 12.592], [9.209, 7.2, 13.564], [1.234, 5.674, 11.022], [1.058, 4.791, 9.683], [9.53, 7.362, 12.001], [10.24, 5.952, 11.585], [4.187, 0.811, 6.206], [7.568, 8.087, 6.308], [6.368, 3.982, 8.385], [7.666, 4.291, 6.109], [6.576, 8.538, 14.98], [9.73, 7.758, 7.789], [4.509, 1.683, 12.254], [4.166, 2.169, 8.4], [6.002, 8.625, 12.094], [9.373, 4.705, 8.043], [10.272, 3.232, 16.099], [3.51, 0.696, 13.141], [3.129, 9.621, 12.754], [4.89, 8.663, 6.661], [8.527, 1.637, 15.268], [9.874, 1.676, 16.202], [7.521, 5.674, 9.782], [8.323, 7.681, 10.975], [6.431, 9.563, 10.861], [3.679, 10.112, 8.5], [10.27, 10.38, 7.517], [7.291, 10.373, 9.751], [9.988, 9.17, 8.531], [6.169, 7.696, 7.117], [6.127, 0.39, 8.682], [7.028, 7.13, 10.13], [2.796, 4.077, 13.282], [9.416, 6.224, 5.76], [9.2, 7.764, 6.254], [9.049, 3.48, 9.936], [4.065, 3.199, 12.62], [5.949, 7.152, 11.367], [0.065, 8.58, 11.654], [1.37, 8.606, 10.673], [8.571, 9.499, 9.208], [10.389, 3.931, 9.056], [6.94, 8.954, 13.395], [7.882, 1.103, 10.584], [6.741, 3.401, 10.901], [1.956, 7.082, 10.664], [5.444, 9.555, 15.557], [9.216, 4.729, 6.413], [3.746, 9.859, 6.88], [6.428, 7.874, 8.74], [5.076, 3.48, 6.251], [2.205, 9.547, 6.339], [0.645, 10.102, 6.184], [0.906, 2.618, 6.514], [0.977, 9.071, 9.151], [0.717, 1.18, 5.712], [2.047, 4.774, 12.028], [3.995, 2.358, 6.78], [5.842, 6.102, 6.819], [2.51, 2.918, 6.388], [4.596, 0.791, 9.163], [4.373, 1.142, 10.721], [0.59, 2.769, 8.134], [10.373, 3.712, 5.837], [2.405, 9.661, 11.291], [10.183, 8.895, 5.488], [7.99, 8.574, 15.8], [4.518, 8.852, 12.58], [3.528, 5.404, 13.996], [9.748, 4.684, 21.689], [6.235, 0.752, 17.606], [9.497, 7.062, 15.552], [2.83, 5.64, 17.691], [0.999, 0.549, 21.982], [6.248, 8.458, 23.079], [2.744, 3.211, 23.082], [6.248, 9.931, 21.69], [6.192, 6.203, 17.812], [9.962, 2.141, 19.382], [6.247, 1.959, 21.497], [9.703, 6.513, 17.74], [4.552, 5.926, 19.835], [4.496, 1.914, 23.454], [0.998, 1.919, 23.454], [4.396, 0.611, 19.904], [7.992, 5.123, 17.95], [9.747, 3.213, 23.082], [2.749, 9.934, 21.696], [9.93, 7.643, 19.38], [6.244, 3.21, 23.081], [0.541, 8.353, 15.828], [0.998, 7.167, 23.455], [9.751, 8.462, 23.083], [4.639, 9.681, 17.402], [2.748, 1.962, 21.496], [4.252, 8.394, 19.125], [4.497, 0.548, 21.981], [4.495, 5.796, 21.975], [7.982, 10.037, 18.227], [6.251, 7.208, 21.492], [4.163, 3.117, 18.963], [7.993, 1.915, 23.453], [1.238, 9.589, 17.183], [0.673, 5.843, 15.474], [2.724, 1.776, 19.294], [7.998, 7.165, 23.448], [0.997, 5.801, 21.979], [6.246, 7.446, 19.406], [0.994, 4.362, 23.508], [9.298, 1.256, 17.682], [2.894, 0.39, 17.789], [6.629, 3.682, 18.238], [4.496, 4.356, 23.503], [2.753, 6.909, 19.277], [3.014, 8.538, 16.713], [9.754, 1.964, 21.498], [2.748, 8.46, 23.081], [2.278, 8.836, 13.822], [8.632, 2.307, 12.72], [0.632, 0.681, 15.94], [8.054, 0.91, 19.803], [7.996, 4.357, 23.504], [7.941, 6.093, 19.798], [9.75, 9.934, 21.695], [8.071, 8.609, 19.692], [0.981, 0.751, 19.89], [6.247, 4.681, 21.689], [4.766, 4.726, 17.949], [6.383, 8.816, 17.951], [4.499, 7.163, 23.448], [2.746, 7.211, 21.495], [9.758, 7.213, 21.496], [4.974, 4.17, 16.086], [7.996, 5.796, 21.977], [1.44, 8.479, 19.048], [2.744, 4.684, 21.693], [7.997, 0.546, 21.982], [4.5, 9.604, 23.506], [7.996, 9.606, 23.507], [1.0, 9.61, 23.512], [5.508, 5.178, 14.522], [6.051, 1.98, 19.328], [1.883, 3.178, 14.176], [1.246, 2.956, 18.613], [0.698, 4.727, 17.396], [8.35, 0.624, 13.689], [0.95, 6.061, 19.826], [8.896, 3.706, 14.337], [5.918, 7.052, 14.89], [6.709, 1.769, 16.081], [9.402, 3.916, 18.719], [1.984, 1.457, 14.619], [2.323, 7.215, 15.136], [9.85, 9.264, 18.038], [6.949, 4.156, 13.818], [8.357, 5.31, 15.927], [2.965, 9.578, 19.841]]}, "structure_after_r2SCAN": {"cell_angstrom": [10.5, 10.5, 29.0], "elements": "Si Si Si O O Si O Si O O O O O Si O Si O Si O O O Si O O Si O O O O O Si Si Si O Si Si O Si O O O O Si O Si O O O O O Si Si O O O Si Si O O O Si O O Si O O O O O O O O O O Hf O Hf Hf Hf O O Hf O O O O O O Hf Hf O Hf Hf O O Hf Hf O O Hf Hf Hf O O O Hf O Hf O Hf Hf O O O O O Hf O O Hf O O O O O O O O O O Hf O O O O O Hf O O Hf O O O Hf Lu O O Lu Li O Lu O Li O Li Lu O O O Li", "tags": "0111111110000101010111011111001000110011111001111100000000010000100101112111222211211221122121221212212121112212111211221111212112112221212222211111111111111111", "positions_angstrom": [[6.223, 4.49, 6.857], [7.501, 4.084, 9.61], [7.449, 2.181, 11.692], [6.187, 1.505, 12.591], [9.203, 7.068, 13.497], [1.398, 5.703, 10.88], [1.055, 4.89, 9.534], [9.614, 7.272, 11.964], [10.468, 5.908, 11.63], [4.187, 0.811, 6.206], [7.568, 8.087, 6.308], [6.368, 3.982, 8.385], [7.666, 4.291, 6.109], [6.48, 8.243, 14.906], [9.73, 7.758, 7.789], [4.584, 1.649, 12.284], [4.166, 2.169, 8.4], [6.003, 8.567, 12.042], [9.373, 4.705, 8.043], [10.478, 3.114, 16.026], [3.597, 0.663, 13.168], [3.16, 9.598, 12.769], [4.89, 8.663, 6.661], [8.56, 1.694, 15.228], [9.923, 1.61, 16.113], [7.562, 5.664, 9.699], [8.437, 7.586, 10.907], [6.525, 9.538, 10.876], [3.679, 10.112, 8.5], [10.27, 10.38, 7.517], [7.302, 10.38, 9.737], [9.988, 9.17, 8.531], [6.169, 7.696, 7.117], [6.127, 0.39, 8.682], [7.094, 7.112, 10.086], [2.704, 4.046, 13.083], [9.416, 6.224, 5.76], [9.2, 7.764, 6.254], [9.072, 3.489, 9.956], [4.173, 3.18, 12.79], [6.026, 7.095, 11.33], [0.113, 8.526, 11.674], [1.392, 8.638, 10.674], [8.571, 9.499, 9.208], [10.389, 3.931, 9.056], [6.862, 8.839, 13.392], [7.879, 1.146, 10.51], [6.763, 3.432, 10.906], [2.061, 7.15, 10.588], [5.317, 9.19, 15.538], [9.216, 4.729, 6.413], [3.746, 9.859, 6.88], [6.428, 7.874, 8.74], [5.076, 3.48, 6.251], [2.205, 9.547, 6.339], [0.645, 10.102, 6.184], [0.906, 2.618, 6.514], [0.977, 9.071, 9.151], [0.717, 1.18, 5.712], [2.403, 4.744, 11.652], [3.995, 2.358, 6.78], [5.842, 6.102, 6.819], [2.51, 2.918, 6.388], [4.596, 0.791, 9.163], [4.409, 1.171, 10.733], [0.59, 2.769, 8.134], [10.373, 3.712, 5.837], [2.337, 9.737, 11.362], [10.183, 8.895, 5.488], [7.88, 8.268, 15.738], [4.487, 8.81, 12.376], [3.315, 5.291, 13.976], [9.766, 4.635, 21.548], [6.25, 0.685, 17.466], [9.518, 6.965, 15.478], [2.877, 5.562, 17.468], [1.017, 0.5, 21.841], [6.266, 8.408, 22.938], [2.762, 3.161, 22.94], [6.266, 9.882, 21.548], [6.209, 6.124, 17.668], [9.992, 2.095, 19.272], [6.266, 1.909, 21.355], [9.696, 6.47, 17.654], [4.539, 5.865, 19.657], [4.514, 1.865, 23.313], [1.016, 1.87, 23.313], [4.417, 0.569, 19.752], [8.007, 5.055, 17.824], [9.766, 3.163, 22.94], [2.767, 9.885, 21.554], [9.958, 7.609, 19.268], [6.263, 3.16, 22.94], [0.58, 8.231, 15.748], [1.016, 7.118, 23.314], [9.769, 8.412, 22.942], [4.654, 9.608, 17.368], [2.766, 1.912, 21.355], [4.302, 8.378, 19.117], [4.516, 0.498, 21.84], [4.514, 5.746, 21.833], [7.993, 9.977, 18.14], [6.269, 7.158, 21.351], [4.192, 3.067, 18.762], [8.012, 1.865, 23.311], [1.224, 9.508, 17.086], [0.678, 5.719, 15.387], [2.749, 1.726, 19.14], [8.017, 7.115, 23.307], [1.015, 5.751, 21.837], [6.261, 7.359, 19.288], [1.012, 4.312, 23.366], [9.355, 1.189, 17.592], [2.883, 0.317, 17.645], [6.673, 3.551, 17.949], [4.514, 4.306, 23.361], [2.794, 6.924, 19.019], [2.975, 8.286, 16.891], [9.772, 1.914, 21.356], [2.767, 8.41, 22.94], [2.432, 8.794, 13.912], [8.709, 2.26, 12.656], [0.62, 0.562, 15.791], [8.066, 0.871, 19.681], [8.014, 4.307, 23.362], [7.926, 6.004, 19.683], [9.768, 9.884, 21.553], [8.106, 8.551, 19.593], [1.015, 0.696, 19.752], [6.265, 4.632, 21.548], [4.776, 4.659, 17.717], [6.401, 8.763, 17.896], [4.517, 7.113, 23.307], [2.765, 7.162, 21.353], [9.776, 7.164, 21.354], [5.038, 4.046, 15.867], [8.015, 5.747, 21.836], [1.402, 8.477, 19.012], [2.763, 4.634, 21.551], [8.016, 0.496, 21.84], [4.518, 9.555, 23.365], [8.014, 9.556, 23.366], [1.018, 9.56, 23.37], [5.442, 4.895, 14.169], [6.068, 1.925, 19.179], [1.549, 3.129, 13.626], [1.271, 2.939, 18.559], [0.695, 4.693, 17.355], [8.041, 0.71, 13.726], [1.015, 6.011, 19.64], [9.147, 3.688, 14.222], [5.832, 6.762, 14.657], [6.802, 2.198, 16.273], [9.397, 3.849, 18.615], [1.798, 1.472, 14.368], [2.377, 7.057, 15.156], [9.835, 9.195, 17.881], [7.13, 4.131, 13.75], [8.512, 5.152, 15.866], [2.923, 9.538, 19.736]]}, "run_times": ["melt and quench of 2 cells with the learned potential PET-MAD, 64 runs (160 atoms): 1,886 to 5,383 s each on 4 vCPUs (AMD EPYC, Intel Xeon).", "r²SCAN relaxation, 128 runs (160 atoms): 102 to 1,441 s each on 16 vCPUs (AMD EPYC, Intel Xeon).", "HSE06 single point, 4 runs (160 atoms): 375 to 519 s each on 16 vCPUs (AMD EPYC)."]}